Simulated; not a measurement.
{"compound": "Hf(C16H34N2O2)2", "formula": "C32H68HfN4O4", "g_per_mol": 751.4, "ligands_with_charges_guessed_from_their_bond_lengths": {"C16H34N2O2": "CN(CCN(C)CC([O-])C(C)(C)C)CC([O-])C(C)(C)C, bound by 2 N and 2 O in the start"}, "crystal": "This packing is hypothetical. The start is the measured structure of Zr(C16H34N2O2)2 (at 150 K, Day et al., 2007, doi:10.1039/b608680b; COD 7052057), with its Zr replaced by Hf. A real crystal of the compound, if there is one, may pack or join in another way, which would probably make it less volatile. Some of its sites were disordered, and only one of each was kept. As it's used here, it's in P-1 and is made of molecules, with 2 C32H68HfN4O4 in a primitive cell.", "method": "Plane-wave PAW DFT in VASP 6.6.1, at 520 eV, without spin–orbit coupling. rev-vdW-DF2 relaxed the crystal, with its cell and in its starting symmetry unless a mode at Γ proved clearly unstable, and the free molecule. r²SCAN-D4, r²SCAN+rVV10 and, in all but the dearest crystals, PBE0-D4 are single points on those structures. The compound is taken to stay this crystal and to evaporate whole: melting, other crystal forms, the loss of a ligand and decomposition weren't calculated, so a value doesn't show that it can be sublimed. Each molecule is in a cube that keeps it over 9 Å from its images, with a dipole correction. The crystal's k-mesh is 2×2×1 for its energies, in a primitive cell of 10.7×12.0×15.8 Å, and repeats over at least 10.5 Å for its relaxation. PBE0's exact exchange is cut off at 7 Å in both phases. No larger or smaller molecule was tried in the vapour. Its vibrations weren't calculated, so it has no vapour pressure, and the crystal's stability is untested.", "known_errors": ["In a check against measurements, rev-vdW-DF2 met our marks for enthalpies and temperatures, but missed our mark for changes between like compounds. They're mostly halides, carbonyls, cyclopentadienyls and β-diketonates, with no amide or alkoxide. Some vibrations, single points and gases' shapes were redone after its first scores.", "On 69 measured crystals the enthalpy's mean error was 13% in rev-vdW-DF2, 13% in r²SCAN-D4, 19% in r²SCAN+rVV10 and 11% in PBE0-D4, with biases of +8%, +3%, +17% and +3%. Part of that is the measurements', as two of one compound differ by 13% on average, in the 39 that have several. In rev-vdW-DF2 the change between 92 like pairs was off by 14 kJ/mol (81% of its mean size), with the right sign in 40 of the 53 changes of 10 kJ/mol or more.", "On 29, the kelvins at which a measured pressure is reached were off by 8%, 12%, 8% and 12%, in that order of methods, and the pressures by a mean 1.0, 1.6, 1.0 and 1.7 powers of ten. For the 16 metal-organics, hypothetical packings included, log10 of the calculated pressure over the measured one averaged +1.2, +1.9, +0.1 and +2.4, and 9 M(acac)3's entropies of sublimation were 12 to 20% too high, which r²SCAN+rVV10's high enthalpies offset.", "Hypothetical packings were off by 24% in 25 enthalpies and 15% in 6 temperatures, in rev-vdW-DF2. The worst temperature, ZrBr4's, was off by -44%.", "A second DFT program, our DFT code, repeated 44 early crystals' static energies on the same structures. It differed by a mean 1.5% in r²SCAN+rVV10, but was always lower in rev-vdW-DF2: by 4 to 7% for compounds with carbon, and by up to 18% for halides.", "In small crystals, 680 eV (six tested) or finer grids (five) moved the static energies by 0.6% at most. Another 3 Å on the least vacuum and the mesh's least repeat (eleven) moved them by up to 0.3%, or 2% in SbI3. A larger cell for the vibrations moved six crystals' entropies by up to 1.6%, and their lowest optical modes by up to 7%, but in 39 whose first cell had forces of over 0.04 eV/Å it moved the entropy by up to 6%, and in 17 of those a low mode by 10 to 58%. ", "For a random 30 early molecules of over 35 atoms, a longer search of the gas's shapes, from another seed, gained at most 0.6 kJ/mol (0.3% of the static energy). "], "spin": {"net_unpaired_electrons": "0", "about": "No other spin of the crystal's own molecule was calculated."}, "sublimation": [{"change": "Hf(C16H34N2O2)2, crystal → Hf(C16H34N2O2)2, gas", "static_energy_kJ_per_mol": {"rev-vdW-DF2": 161.9, "r²SCAN-D4": 138.8, "r²SCAN+rVV10": 170.5, "PBE0-D4": 127.8, "range": "42.7 kJ/mol, 29% of their mean size"}, "enthalpy_at_298_K_kJ_per_mol_guessed_as_2RT_less": {"rev-vdW-DF2": 157.0, "r²SCAN-D4": 133.8, "r²SCAN+rVV10": 165.5, "PBE0-D4": 122.9, "range": "42.6 kJ/mol, 29% of their mean size"}}], "parts_of_the_first_static_energy_kJ_per_mol": {"parting_the_rigid_molecules_in_rev-vdW-DF2": 166.5, "their_relaxing_in_the_gas_in_rev-vdW-DF2": -4.5, "the_D4_term_of_r²SCAN-D4": 104.8, "the_D4_term_of_PBE0-D4": 154.5}, "in_rev-vdW-DF2": {"mean_bonds_Å": {"relaxed_crystal": {"Hf–O": 2.058, "Hf–N": 2.627}, "gas": {"Hf–O": 2.056, "Hf–N": 2.627}}, "crystal": {"density_g_per_cm3": 1.399, "short_contacts_between_molecules_Å": {"H···H": 2.1, "C···H": 2.71, "C···C": 3.46}, "space_group": "P-1", "hall_symbol": "-P 1", "cell_Å_and_degrees": [10.725, 11.991, 15.769, 76.618, 72.972, 68.217], "fractional_sites": "Hf 0.2307 0.7846 0.2448; O 0.3717 0.6319 0.2946; O 0.1898 0.6783 0.1781; O 0.2677 0.9469 0.2266; O 0.0239 0.8810 0.2707; N 0.4826 0.7475 0.1401; N 0.2295 0.8804 0.0776; N 0.2295 0.8358 0.3958; N 0.0910 0.6757 0.3841; C 0.4976 0.3776 0.2385; C 0.5139 0.4052 0.3876; C 0.7182 0.3838 0.2594; C 0.2360 0.5276 0.0406; C 0.0094 0.5612 0.1513; C 0.0190 0.6792 0.9987; C 0.2290 0.2152 0.3322; C 0.0600 0.1975 0.2588; C 0.3006 0.1830 0.1721; C 0.6610 0.8718 0.3678; C 0.7476 0.9926 0.2257; C 0.7647 0.0258 0.3715; C 0.5129 0.5763 0.2612; C 0.1198 0.7245 0.1084; C 0.2653 0.0120 0.2907; C 0.9177 0.8304 0.3065; C 0.5601 0.4356 0.2857; C 0.0974 0.6233 0.0739; C 0.2118 0.1520 0.2640; C 0.7728 0.9300 0.3187; C 0.5580 0.8122 0.1636; C 0.1195 0.9985 0.0742; C 0.3708 0.7874 0.4098; C 0.1148 0.5528 0.3677; C 0.5472 0.6154 0.1601; C 0.2012 0.7964 0.0355; C 0.1822 0.9695 0.3808; C 0.9427 0.7481 0.3944; C 0.4827 0.7840 0.0441; C 0.3629 0.8985 0.0301; C 0.1386 0.7903 0.4749; C 0.1388 0.6675 0.4648; H 0.5094 0.2828 0.2693; H 0.5494 0.3758 0.1669; H 0.3870 0.4276 0.2431; H 0.5524 0.3064 0.4080; H 0.4008 0.4362 0.4103; H 0.5550 0.4487 0.4228; H 0.7660 0.4248 0.2919; H 0.7590 0.3993 0.1865; H 0.7531 0.2851 0.2807; H 0.2191 0.4499 0.0250; H 0.2965 0.4944 0.0924; H 0.2979 0.5641 0.9790; H 0.9812 0.4966 0.1270; H 0.0664 0.5105 0.2035; H 0.9129 0.6281 0.1821; H 0.0786 0.7204 0.9385; H 0.9948 0.6090 0.9782; H 0.9203 0.7497 0.0215; H 0.3358 0.1793 0.3415; H 0.1592 0.2042 0.3982; H 0.2053 0.3133 0.3090; H 0.9906 0.1975 0.3260; H 0.0403 0.1397 0.2226; H 0.0312 0.2913 0.2242; H 0.2715 0.2819 0.1519; H 0.2875 0.1420 0.1210; H 0.4112 0.1483 0.1732; H 0.5578 0.9388 0.3663; H 0.6642 0.8381 0.4387; H 0.6723 0.7946 0.3358; H 0.7570 0.9262 0.1839; H 0.8228 0.0401 0.1906; H 0.6431 0.0602 0.2314; H 0.8473 0.0657 0.3389; H 0.6641 0.0988 0.3755; H 0.7742 0.9871 0.4408; H 0.5738 0.6065 0.2929; H 0.0146 0.7890 0.1321; H 0.3730 0.9922 0.2969; H 0.9188 0.7722 0.2602; H 0.6659 0.7892 0.1228; H 0.5614 0.7863 0.2344; H 0.5055 0.9104 0.1523; H 0.1377 0.0581 0.1091; H 0.1176 0.0401 0.0038; H 0.0197 0.9860 0.1088; H 0.3772 0.8263 0.4651; H 0.4429 0.8100 0.3489; H 0.4016 0.6883 0.4255; H 0.2262 0.5054 0.3505; H 0.0726 0.5595 0.3106; H 0.0653 0.5015 0.4275; H 0.6600 0.5881 0.1310; H 0.5006 0.5729 0.1283; H 0.2994 0.7321 0.0051; H 0.1474 0.8480 0.9813; H 0.1907 0.0055 0.4369; H 0.0730 0.9996 0.3778; H 0.9117 0.8050 0.4474; H 0.8798 0.6870 0.4163; H 0.4764 0.7088 0.0185; H 0.5811 0.7985 0.0056; H 0.3691 0.9724 0.0575; H 0.3671 0.9276 0.9573; H 0.0341 0.8570 0.4814; H 0.1712 0.7837 0.5370; H 0.2443 0.6025 0.4566; H 0.0735 0.6319 0.5259"}, "gas": {"Hf(C16H34N2O2)2": {"search": "The learned potential OrbMol-v2 relaxed 32 shaken starts, with any groups turned, and no other isomer tried. DFT relaxed the shape that it has in the crystal's start, and the potential's lowest. They ended within 0.3 kJ/mol.", "ligand_atoms_at_bonding_distance": "Hf has 4 N and 4 O", "dipole_D": 1.62, "structure_Å": "Hf -0.068 -0.200 -0.002; O -1.922 -0.715 -0.743; O -0.019 1.330 -1.365; O 1.087 -1.749 0.719; O 0.815 1.020 1.389; N 0.137 -1.856 -2.026; N 2.271 -0.029 -1.197; N -1.249 -1.426 1.993; N -1.828 1.336 1.210; C -3.327 0.437 -3.206; C -4.684 -0.856 -1.530; C -4.000 -1.941 -3.663; C 0.263 2.558 -4.044; C -0.253 4.137 -2.190; C 2.086 3.988 -3.051; C 1.975 -4.038 3.603; C 2.888 -1.732 3.193; C 3.190 -3.553 1.486; C 0.749 4.379 3.135; C 2.702 3.092 2.262; C 1.321 2.118 4.091; C -2.279 -1.473 -1.866; C 1.115 2.094 -1.682; C 0.904 -2.588 1.826; C 0.377 2.310 1.726; C -3.564 -0.945 -2.577; C 0.810 3.184 -2.753; C 2.240 -2.962 2.538; C 1.275 2.971 2.815; C 0.110 -3.255 -1.568; C 3.331 0.172 -0.196; C -2.075 -2.545 1.510; C -2.542 2.157 0.219; C -1.073 -1.537 -2.807; C 2.228 1.135 -2.114; C -0.099 -1.923 2.772; C -1.092 2.217 2.148; C 1.356 -1.641 -2.826; C 2.531 -1.278 -1.936; C -2.091 -0.530 2.804; C -2.799 0.488 1.928; H -4.287 0.920 -3.451; H -2.750 0.363 -4.143; H -2.768 1.093 -2.521; H -5.635 -0.569 -2.008; H -4.450 -0.111 -0.757; H -4.834 -1.829 -1.032; H -4.142 -2.952 -3.244; H -3.266 -2.010 -4.481; H -4.959 -1.625 -4.106; H -0.077 3.345 -4.736; H -0.593 1.906 -3.814; H 1.024 1.964 -4.577; H -0.421 4.979 -2.882; H -1.209 3.612 -2.053; H 0.059 4.553 -1.217; H 2.851 3.380 -3.558; H 1.855 4.842 -3.707; H 2.528 4.388 -2.122; H 1.476 -4.919 3.165; H 1.345 -3.661 4.424; H 2.925 -4.377 4.046; H 2.380 -1.457 4.132; H 2.847 -0.860 2.523; H 3.943 -1.936 3.441; H 4.116 -3.912 1.964; H 3.462 -2.806 0.728; H 2.721 -4.409 0.969; H 1.447 4.906 3.805; H -0.232 4.352 3.635; H 0.647 4.982 2.216; H 2.713 3.629 1.298; H 3.142 2.097 2.110; H 3.343 3.646 2.968; H 1.606 1.084 3.844; H 2.065 2.524 4.795; H 0.353 2.100 4.618; H -2.541 -2.513 -1.546; H 1.477 2.642 -0.780; H 0.481 -3.568 1.486; H 0.428 2.981 0.836; H 0.066 -3.944 -2.437; H -0.769 -3.433 -0.940; H 1.005 -3.462 -0.969; H 3.282 -0.639 0.538; H 4.330 0.187 -0.677; H 3.157 1.120 0.322; H -2.464 -3.135 2.366; H -1.481 -3.210 0.873; H -2.908 -2.155 0.913; H -1.824 2.814 -0.283; H -3.330 2.768 0.707; H -2.992 1.497 -0.530; H -1.216 -2.271 -3.628; H -0.915 -0.538 -3.240; H 2.014 0.785 -3.132; H 3.217 1.627 -2.139; H -0.437 -2.607 3.580; H 0.380 -1.041 3.224; H -1.142 1.791 3.158; H -1.579 3.209 2.187; H 1.150 -0.834 -3.543; H 1.601 -2.543 -3.424; H 2.695 -2.068 -1.188; H 3.454 -1.189 -2.548; H -1.442 -0.026 3.535; H -2.838 -1.107 3.387; H -3.404 -0.026 1.167; H -3.481 1.110 2.548"}}}, "run_times": ["r²SCAN single point on a molecule, to choose its spin, in VASP (109 atoms): 109 s on 32 vCPUs (AMD EPYC).", "rev-vdW-DF2 relaxation of a crystal and its cell in VASP (218 atoms): 1,046 s on 32 vCPUs (AMD EPYC).", "single points on a crystal, up to r²SCAN+rVV10, in VASP (218 atoms): 776 s on 32 vCPUs (AMD EPYC).", "single points on a crystal, up to PBE0, in VASP (218 atoms): 6,327 s on 32 vCPUs (Intel Xeon).", "rev-vdW-DF2 single point on a molecule in its crystal's shape, in VASP (109 atoms): 195 s on 32 vCPUs (AMD EPYC).", "a search of a molecule's shapes, with the learned potential OrbMol-v2 (109 atoms): 337 s on 8 vCPUs (Intel Xeon).", "rev-vdW-DF2 relaxation of a molecule in VASP, 2 runs (109 atoms): 794 to 972 s each on 32 vCPUs (AMD EPYC).", "single points on a molecule, up to r²SCAN+rVV10, in VASP (109 atoms): 772 s on 32 vCPUs (AMD EPYC).", "single points on a molecule, up to PBE0, in VASP (109 atoms): 593 s on 32 vCPUs (AMD EPYC)."]}